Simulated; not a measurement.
{"material": "amorphous SiO₂/largely crystalline HfO₂ with an oxide layer of 75% Li and 25% Pr", "family": "dipole layers between amorphous silica and largely crystalline hafnia", "design": {"dopant": "Pr", "codopant": "Li", "share": 75}, "added_cations_1e14_per_cm2": {"Li": 5.44, "Pr": 1.81}, "method": "Learned potentials made this structure. NEP89 quenched the two films, and PET-MAD relaxed them, and then, with every mass set to 25 u, melted the middle of the stack at 5000 K, held it at 3200 K for 4.5 ps, cooled it to 1400 K in 9 ps and then to 100 K, and relaxed it. r²SCAN in our DFT code at 500 eV (PAW, Γ point, dipole correction) then relaxed it for up to 12 steps, towards 0.12 eV/Å. Atoms tagged 0 stayed where the potentials put them, and those tagged 2 moved as one body. The undoped stacks' and crystalline oxides' values were calculated beforehand in our DFT code, with the same PAW files. A threshold shift is the vacuum step of a blank, which is the same stack with a layer of HfO₂, less this stack's. The learned potential is poor for open 4f shells, so it melted La in place of Pr, and only the DFT relaxation tells the two apart. There Pr is trivalent, with its 4f electrons held in the core, so their levels are left out of the gap.", "check_against_measurements": "This method missed its check: for six elements, differences between mean shifts were 0.32 V off, where 0.25 was allowed and predicting no change gives 0.44. That supports a large change's direction, and not its size. The other quantities are unchecked. No measured shift was compared for Li. No measured shift was compared for Pr.", "limits": "There is no silicon channel, gate metal or fixed charge, and the layer was put at the interface by hand. The potentials have no explicit long-range electrostatics. PET-MAD's energies favour large dipoles more than r²SCAN's do, so it probably exaggerates differences between layers. The slab's free faces can set its gap. The melt's height is fixed by an assumed volume for each oxide, which the added thickness mostly repeats.", "note": "This is one small glass. Its step scatters from glass to glass by 0.6 to 1.2 V, depending on the layer, so only the mean of many is a prediction. A state's shares are as our DFT code divides it among the atoms, and another division would give other shares.", "caution": "Some of these results are doubtful; see the notes after them.", "zero_of_the_shifts": "The blank only adds HfO₂ to HfO₂, which should shift nothing, yet its vacuum step lies 0.26 ± 0.05 V from that of the stack with no layer, for an unknown cause. So the zero of these shifts is unsure by about that much, and those from the blank were mostly more negative than the measured ones.", "threshold_shift_of_all_cells_V": {"mean": -0.906, "standard_error": 0.068, "cells": 128, "mean_from_the_stack_with_no_layer": -0.641}, "r2SCAN": {"vacuum_step_hafnia_less_silica_eV": -1.504, "slab_gap_eV": 4.244, "highest_filled_state_shares": {"Si": 0.0, "O": 0.94, "Hf": 0.05, "Li": 0.01, "Pr": 0.0}, "lowest_empty_state_shares": {"Si": 0.0, "O": 0.39, "Hf": 0.6, "Li": 0.0, "Pr": 0.0}, "threshold_shift_V": -0.518, "largest_force_left_eV_per_angstrom": 0.116, "dopants": {"Li": {"effective_coordination_number": 3.0, "oxygen_bond_angstrom": 1.923, "share_of_its_oxygens_on_Si": 0.53, "share_of_its_oxygens_on_Hf": 0.59}, "Pr": {"effective_coordination_number": 6.32, "oxygen_bond_angstrom": 2.447, "share_of_its_oxygens_on_Si": 0.57, "share_of_its_oxygens_on_Hf": 0.79}}, "Si_O_Si_bridges": 39, "oxygens_on_one_Si": 18, "O_O_bonds": 0}, "structure_from_the_learned_potentials": {"cell_angstrom": [10.5, 10.5, 28.0], "elements": "Si O Si O Si O Si Si O O O Si O Si O O O Si O O O O Si O Si O O O O Si O O O O O O Si Si Si Si Si O O O O O Si O O O O O O O O O Si O O O Si Si O O O Si O Si O O Si Si O O Hf Hf O O Hf O Hf O O O O Hf Hf O Hf O Hf O O Hf O O O O O Hf O Hf O O O O Hf O O O O Hf O O Hf O O Hf Hf O O Hf O Hf Hf O Hf O O O Hf O O O Hf O O O O O O Hf Hf O Li Pr Pr O O O O Li Li Li O Li Li O", "tags": "01010000111111011111110110011001001011101000011110000010000101001101001012122112212112211222111221112121111122121111221112221212122122122212122211111111111111", "positions_angstrom": [[3.743, 9.258, 7.275], [5.077, 3.537, 10.846], [0.996, 9.025, 6.434], [3.934, 1.109, 10.838], [5.669, 6.847, 7.441], [3.729, 0.395, 7.488], [1.188, 6.043, 6.114], [9.689, 3.949, 5.883], [8.678, 0.276, 16.865], [4.123, 7.136, 11.805], [5.522, 4.87, 13.143], [8.737, 1.404, 9.341], [1.618, 7.704, 10.454], [1.616, 4.172, 10.731], [6.398, 7.084, 8.866], [8.952, 9.243, 12.636], [3.555, 3.331, 14.295], [8.173, 9.697, 11.271], [0.28, 4.592, 9.905], [9.034, 0.116, 10.305], [6.907, 0.084, 11.873], [1.024, 3.802, 12.186], [3.985, 4.706, 6.235], [7.829, 0.82, 14.292], [2.653, 3.273, 15.709], [5.349, 4.508, 5.31], [6.988, 3.467, 7.143], [8.61, 2.721, 10.2], [1.887, 0.964, 12.697], [10.188, 5.199, 8.548], [9.614, 4.097, 7.51], [8.941, 6.751, 13.567], [8.946, 6.193, 8.833], [3.477, 3.138, 6.474], [2.672, 5.394, 10.845], [4.702, 2.614, 8.556], [5.219, 3.557, 14.055], [8.308, 8.205, 13.693], [4.085, 2.574, 10.093], [4.295, 1.884, 7.171], [6.49, 0.747, 13.344], [2.595, 9.152, 6.126], [4.532, 5.652, 7.486], [8.241, 4.316, 5.177], [0.747, 9.041, 8.044], [2.486, 3.02, 10.011], [2.52, 6.87, 11.557], [7.926, 8.297, 10.468], [1.757, 6.731, 12.962], [8.18, 1.117, 6.139], [0.695, 7.567, 5.767], [9.844, 1.242, 8.148], [0.072, 10.287, 5.945], [0.232, 5.026, 5.296], [1.789, 10.247, 10.253], [2.716, 5.594, 5.71], [6.854, 4.629, 5.992], [5.634, 1.477, 6.359], [7.288, 1.22, 8.55], [5.844, 2.23, 13.35], [9.772, 1.103, 6.497], [8.828, 0.033, 15.266], [5.046, 8.304, 6.938], [3.22, 8.6, 8.668], [7.387, 5.754, 10.886], [7.735, 6.851, 9.735], [6.85, 6.189, 6.502], [1.771, 8.9, 9.355], [0.929, 5.877, 7.725], [10.278, 2.436, 5.699], [2.705, 0.25, 11.519], [7.044, 1.832, 7.054], [6.957, 1.41, 18.703], [3.026, 3.018, 20.81], [4.803, 8.446, 13.233], [1.777, 6.51, 22.396], [5.881, 4.765, 22.82], [4.061, 8.111, 14.991], [2.743, 10.202, 18.611], [0.631, 4.761, 22.823], [1.778, 3.012, 22.396], [9.548, 1.192, 19.104], [8.276, 3.012, 20.811], [5.453, 10.217, 13.986], [9.494, 4.638, 19.187], [9.689, 8.26, 21.292], [7.028, 3.013, 22.397], [6.189, 6.759, 16.714], [3.125, 2.978, 18.778], [0.633, 8.261, 22.817], [4.44, 8.264, 21.292], [5.555, 10.014, 21.007], [4.279, 4.79, 19.122], [5.459, 4.984, 17.097], [1.848, 1.886, 15.866], [0.633, 1.263, 22.819], [8.275, 6.516, 20.81], [8.739, 4.214, 13.083], [9.696, 3.039, 17.128], [4.866, 8.218, 16.996], [3.074, 4.766, 22.768], [7.402, 5.527, 12.822], [0.303, 6.509, 21.007], [5.902, 3.934, 15.452], [1.102, 8.157, 15.429], [0.986, 6.846, 18.109], [7.927, 10.107, 18.702], [1.754, 4.476, 18.649], [0.306, 3.013, 21.006], [3.024, 10.012, 20.809], [3.772, 3.42, 16.892], [9.69, 4.761, 21.293], [4.145, 1.214, 19.155], [3.742, 10.061, 16.924], [0.155, 1.211, 17.239], [9.272, 8.584, 18.67], [8.325, 1.266, 22.768], [1.776, 10.011, 22.394], [10.34, 8.005, 16.981], [1.703, 1.573, 18.541], [9.744, 6.169, 16.315], [9.69, 1.263, 21.292], [5.882, 1.263, 22.822], [7.026, 6.514, 22.395], [8.212, 2.955, 18.719], [3.075, 8.263, 22.767], [2.784, 6.297, 18.759], [3.074, 1.265, 22.762], [3.691, 6.383, 17.01], [8.322, 4.764, 22.765], [4.44, 4.764, 21.293], [6.868, 4.216, 18.139], [8.325, 8.263, 22.768], [8.274, 10.014, 20.811], [0.067, 4.864, 17.562], [5.554, 3.013, 21.008], [3.025, 6.513, 20.81], [5.883, 8.266, 22.819], [6.272, 9.354, 17.892], [0.301, 10.012, 21.007], [10.374, 0.45, 15.175], [4.442, 1.263, 21.291], [7.028, 10.013, 22.397], [5.554, 6.515, 21.005], [4.626, 5.226, 11.36], [2.133, 10.094, 14.767], [0.219, 5.334, 13.939], [6.77, 7.753, 13.308], [3.739, 8.248, 18.912], [1.019, 9.822, 17.562], [1.562, 4.487, 15.786], [5.453, 0.664, 17.862], [2.595, 6.942, 15.363], [9.575, 3.299, 11.632], [3.314, 9.5, 12.399], [2.238, 2.662, 12.966], [6.817, 3.384, 10.039], [8.591, 8.886, 15.155]]}, "structure_after_r2SCAN": {"cell_angstrom": [10.5, 10.5, 28.0], "elements": "Si O Si O Si O Si Si O O O Si O Si O O O Si O O O O Si O Si O O O O Si O O O O O O Si Si Si Si Si O O O O O Si O O O O O O O O O Si O O O Si Si O O O Si O Si O O Si Si O O Hf Hf O O Hf O Hf O O O O Hf Hf O Hf O Hf O O Hf O O O O O Hf O Hf O O O O Hf O O O O Hf O O Hf O O Hf Hf O O Hf O Hf Hf O Hf O O O Hf O O O Hf O O O O O O Hf Hf O Li Pr Pr O O O O Li Li Li O Li Li O", "tags": "01010000111111011111110110011001001011101000011110000010000101001101001012122112212112211222111221112121111122121111221112221212122122122212122211111111111111", "positions_angstrom": [[3.743, 9.258, 7.275], [5.068, 3.503, 10.859], [0.996, 9.025, 6.434], [3.976, 1.06, 10.778], [5.669, 6.847, 7.441], [3.729, 0.395, 7.488], [1.188, 6.043, 6.114], [9.689, 3.949, 5.883], [8.81, 0.215, 16.703], [4.221, 7.14, 11.639], [5.612, 4.871, 13.062], [8.737, 1.396, 9.331], [1.632, 7.693, 10.448], [1.656, 4.167, 10.683], [6.398, 7.084, 8.866], [9.065, 9.253, 12.54], [3.691, 3.246, 14.122], [8.221, 9.648, 11.201], [0.298, 4.581, 9.89], [9.051, 0.079, 10.236], [6.914, -0.042, 11.804], [1.098, 3.792, 12.146], [3.985, 4.706, 6.235], [7.909, 0.724, 14.176], [2.787, 3.173, 15.526], [5.349, 4.508, 5.31], [6.988, 3.467, 7.143], [8.632, 2.688, 10.228], [1.961, 0.945, 12.655], [10.188, 5.199, 8.548], [9.614, 4.097, 7.51], [9.113, 6.743, 13.337], [8.946, 6.193, 8.833], [3.477, 3.138, 6.474], [2.723, 5.381, 10.727], [4.702, 2.614, 8.556], [5.346, 3.505, 13.899], [8.454, 8.164, 13.565], [4.096, 2.544, 10.08], [4.295, 1.884, 7.171], [6.551, 0.693, 13.257], [2.595, 9.152, 6.126], [4.532, 5.652, 7.486], [8.241, 4.316, 5.177], [0.747, 9.041, 8.044], [2.495, 2.972, 9.997], [2.612, 6.842, 11.474], [7.968, 8.233, 10.453], [1.951, 6.647, 12.922], [8.18, 1.117, 6.139], [0.695, 7.567, 5.767], [9.844, 1.242, 8.148], [0.072, 10.287, 5.945], [0.232, 5.026, 5.296], [1.787, 10.24, 10.23], [2.716, 5.594, 5.71], [6.854, 4.629, 5.992], [5.634, 1.477, 6.359], [7.288, 1.22, 8.55], [5.996, 2.203, 13.174], [9.772, 1.103, 6.497], [8.962, -0.039, 15.114], [5.046, 8.304, 6.938], [3.22, 8.6, 8.668], [7.376, 5.683, 10.852], [7.726, 6.801, 9.727], [6.85, 6.189, 6.502], [1.769, 8.888, 9.347], [0.929, 5.877, 7.725], [10.278, 2.436, 5.699], [2.744, 0.221, 11.468], [7.044, 1.832, 7.054], [7.078, 1.302, 18.504], [3.14, 2.902, 20.601], [4.934, 8.437, 13.059], [1.891, 6.394, 22.188], [5.994, 4.648, 22.611], [4.199, 8.04, 14.786], [2.88, 10.086, 18.414], [0.744, 4.645, 22.614], [1.891, 2.896, 22.187], [9.678, 1.088, 18.916], [8.389, 2.896, 20.602], [5.467, 10.226, 13.919], [9.619, 4.526, 18.989], [9.803, 8.144, 21.083], [7.141, 2.896, 22.188], [6.322, 6.651, 16.496], [3.259, 2.856, 18.576], [0.746, 8.145, 22.608], [4.553, 8.148, 21.083], [5.668, 9.898, 20.798], [4.409, 4.681, 18.918], [5.594, 4.883, 16.928], [2.008, 1.775, 15.701], [0.746, 1.147, 22.61], [8.388, 6.399, 20.601], [8.816, 4.178, 13.052], [9.843, 2.933, 16.938], [4.994, 8.104, 16.784], [3.187, 4.65, 22.56], [7.509, 5.503, 12.794], [0.417, 6.393, 20.798], [6.045, 3.817, 15.305], [1.224, 8.05, 15.265], [1.111, 6.73, 17.935], [8.039, 10.003, 18.506], [1.893, 4.358, 18.438], [0.419, 2.897, 20.797], [3.137, 9.896, 20.6], [3.908, 3.327, 16.701], [9.804, 4.644, 21.084], [4.282, 1.094, 18.943], [3.852, 9.951, 16.714], [0.294, 1.109, 17.066], [9.4, 8.488, 18.483], [8.438, 1.15, 22.559], [1.89, 9.895, 22.185], [10.479, 7.896, 16.801], [1.841, 1.46, 18.355], [9.874, 6.056, 16.12], [9.804, 1.147, 21.084], [5.995, 1.146, 22.613], [7.139, 6.397, 22.186], [8.341, 2.841, 18.511], [3.188, 8.146, 22.558], [2.916, 6.184, 18.542], [3.188, 1.148, 22.553], [3.818, 6.28, 16.794], [8.435, 4.648, 22.556], [4.553, 4.648, 21.084], [6.992, 4.119, 17.984], [8.439, 8.147, 22.56], [8.388, 9.898, 20.602], [0.2, 4.751, 17.38], [5.667, 2.897, 20.799], [3.138, 6.397, 20.601], [5.996, 8.149, 22.61], [6.407, 9.255, 17.648], [0.415, 9.896, 20.798], [10.504, 0.373, 14.998], [4.556, 1.146, 21.082], [7.142, 9.897, 22.189], [5.667, 6.399, 20.796], [4.731, 5.245, 11.261], [2.3, 10.024, 14.653], [0.326, 5.307, 13.856], [6.899, 7.733, 13.25], [3.895, 8.138, 18.714], [1.148, 9.715, 17.382], [1.683, 4.37, 15.598], [5.586, 0.564, 17.628], [2.733, 6.86, 15.036], [9.652, 3.204, 11.663], [3.367, 9.463, 12.322], [2.335, 2.64, 12.846], [6.854, 3.386, 10.156], [8.748, 8.805, 15.038]]}, "notes_on_the_results": {"known_limit": "Where our DFT code holds a lanthanide's 4f shell in the core, it uses pslibrary's PAW files with an added f projector. That projector was set by agreement with VASP, so a repeat in VASP isn't wholly independent. "}, "run_times": ["melt and quench of 2 cells with the learned potential PET-MAD, 64 runs (158 atoms): 2,025 to 6,160 s each on 4 vCPUs (AMD EPYC, Intel Xeon).", "r²SCAN relaxation in our DFT code, 128 runs (158 atoms): 114 to 981 s each on 16 vCPUs (AMD EPYC, Intel Xeon).", "HSE06 single point in our DFT code, 4 runs (158 atoms): 711 to 928 s each on 16 vCPUs (Intel Xeon)."]}